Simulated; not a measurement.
{"formula": "BiMnO3", "space_group": "C2/c", "property": "the optical frequencies, with the atoms that move in each", "method": {"name": "lattice dynamics at Γ, starting from the crystal as relaxed in vdW-DF3-opt2", "program": "VASP 6.6.1", "run_in": "vdW-DF3-opt2", "as_run": ["VASP calculated the vibrations at Γ from displacements in vdW-DF3-opt2, for the relaxed crystal, in its magnetic order."], "in_general": "The harmonic frequencies at the zone centre of the primitive cell are calculated in the ground state's own method and magnetic order, for a metal or an insulator. They leave out the longitudinal shift, anharmonicity and the rest of the zone, so they can't show that a crystal is stable. Against 15 or more crystals' measurements, r²SCAN's and HSE06's highest frequency was typically 2 or 3% off, more if soft. Our DFT code gives the force constants, or VASP the forces on displaced atoms, from which our own scripts take them. The scripts impose the crystal's symmetry and the acoustic sum rule, and find the modes.", "caveats": ["The ground state's runs didn't search the filling of the open d or f shell, so a state of lower energy, perhaps with a gap, may have been missed."]}, "notes": ["VASP calculated the vibrations at Γ from displacements in vdW-DF3-opt2, for the relaxed crystal, in its magnetic order."], "values": {"lowest_optical_vibration_at_Γ_in_cm⁻¹": 47, "highest_vibration_at_Γ_without_the_longitudinal_shift_in_cm⁻¹": 523}, "structure": {"cell": {"a": 9.545, "b": 5.527, "c": 9.673, "beta": 108.53}, "sites": [["Bi", "8f", 0.1329, 0.2193, 0.627], ["Mn", "4c", 0.25, 0.25, 0], ["Mn", "4e", 0, 0.2356, 0.25], ["O", "8f", 0.0884, 0.195, 0.0858], ["O", "8f", 0.154, 0.4633, 0.3738], ["O", "8f", 0.1476, 0.0334, 0.8422]], "relaxed_in": "vdW-DF3-opt2", "starting_structure": "a calculated one from the Materials Project"}, "notes_on_the_results": {"notes": ["Optical vibrations at Γ in cm⁻¹, each with the element that has the largest share of its kinetic energy: 47 (80% Bi), 58 (74% Bi), 63 (87% Bi), 64 (84% Bi), 77 (50% Bi), 81 (55% O), 83 (85% Bi), 85 (64% Bi), 91 (94% Bi), 92 (92% Bi), 96 (95% Bi), 118 (72% O), 134 (39% Bi), 172 (51% O), 173 (56% O), 185 (81% O), 208 (48% O), 212 (56% O), 220 (53% O), 239 (62% Mn), 242 (89% O), 242 (96% O), 248 (79% O), 253 (82% O), 262 (51% O), 264 (86% O), 273 (77% O), 284 (68% Mn), 285 (65% Mn), 291 (53% Mn), 294 (66% O), 316 (60% O), 317 (60% O), 318 (57% Mn), 326 (90% O), 326 (96% O), 327 (70% Mn), 331 (97% O), 338 (55% Mn), 341 (51% O), 351 (92% O), 354 (90% O), 367 (89% O), 379 (93% O), 398 (89% O), 405 (82% O), 407 (99% O), 415 (96% O), 430 (86% O), 439 (96% O), 459 (100% O), 478 (92% O), 485 (99% O), 492 (96% O), 499 (96% O), 514 (91% O), 523 (87% O).", "Each element's frequency in cm⁻¹, if one of its atoms moved in every primitive cell, all in step, with the other atoms held, as a root mean square over sites and directions: Bi 104, Mn 280 and O 347. The root mean square of all the frequencies at Γ, with the three acoustic ones as zero, is 300 cm⁻¹."]}, "run_times": {"this_calculation": ["VASP, vdW-DF3-opt2 forces in one displaced cell for Γ phonons, 30 runs (20 atoms, 405 k-points, spin-polarised): 52 min to 2.0 h each on 16 vCPUs, summing to 39 h."]}}